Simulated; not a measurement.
{"formula": "Rb2Cr2UO10", "space_group": "P-1", "property": "Bader charges", "method": {"name": "r²SCAN, with Bader's analysis of the density", "program": "our DFT code", "known_error": "In our tests on over 100 crystals, our DFT code's and VASP's mean charges of an element differed by 0.01 e in the median, and by about 0.3 e at most, in perchlorates, where our DFT code's match a calculation with all the electrons."}, "notes": ["Sites are numbered by element in the order of the structure's list, and are given only where an element's atoms differ by 0.05 e or more.", "A Bader charge is not an oxidation state: in a salt it's usually smaller, and in an alloy it also counts how the atoms share the space.", "Our own script averages the atoms' charges, and gives any maximum of the density on a bond between two like atoms of a non-metal or metalloid to those atoms.", "The values leave out spin–orbit coupling.", "The remaining notes are on the crystal's structure and ground state.", "Where empty 5f levels set the gap, that in r²SCAN can be far narrower than a hybrid functional's, and we haven't tested it against measurement.", "With spin–orbit coupling a gap in r²SCAN is usually too narrow, so it needn't be nearer the real one than the gap without."], "caution": "The crystal's structure or ground state is in some doubt; see the notes after the results.", "structure": {"cell": {"a": 7.835, "b": 10.507, "c": 13.804, "alpha": 100.48, "beta": 102.78, "gamma": 94.77}, "sites": [["Rb", "2i", 0.0406, 0.3012, 0.4365], ["Rb", "2i", 0.0694, 0.4704, 0.8264], ["Rb", "2i", 0.3282, 0.0432, 0.6391], ["Rb", "2i", 0.3914, 0.2653, 1.0212], ["Cr", "2i", 0.1386, 0.9082, 0.3437], ["Cr", "2i", 0.0853, 0.8205, 0.8345], ["Cr", "2i", 0.4159, 0.6629, 0.6703], ["Cr", "2i", 0.3773, 0.6065, 0.148], ["U", "2i", 0.1728, 0.8937, 0.0756], ["U", "2i", 0.3938, 0.6469, 0.4358], ["O", "2i", -0.0075, 0.7748, 0.0731], ["O", "2i", 0.0656, 0.2934, 0.2316], ["O", "2i", 0.0057, 0.9329, 0.9131], ["O", "2i", 0.035, 0.197, 0.6966], ["O", "2i", 0.0965, 0.0318, 0.4178], ["O", "2i", 0.1732, 0.5698, 0.4227], ["O", "2i", 0.2043, 0.9542, 0.246], ["O", "2i", 0.2447, 0.5888, 0.6911], ["O", "2i", 0.2176, 0.5148, 0.0647], ["O", "2i", 0.1817, 0.8868, 0.7619], ["O", "2i", 0.2231, 0.7636, 0.9221], ["O", "2i", 0.3045, 0.8427, 0.409], ["O", "2i", 0.3573, 0.7672, 0.5943], ["O", "2i", 0.3516, 0.0093, 0.0741], ["O", "2i", 0.3455, 0.6049, 0.2645], ["O", "2i", 0.3831, 0.7602, 0.1301], ["O", "2i", 0.3857, 0.2761, 0.55], ["O", "2i", 0.4411, 0.4462, 0.8655], ["O", "2i", 0.4451, 0.2698, 0.2274], ["O", "2i", 0.5054, 0.559, 0.5904]], "relaxed_in": "r²SCAN", "starting_structure": "a calculated one from the Materials Project"}, "values": {"mean_charges_e": {"Rb": 0.91, "Cr": 2.18, "U": 3.07, "O": -0.93}, "charges_of_unlike_sites_e": {"O1": -0.96, "O2": -0.81, "O3": -1.06, "O4": -0.84, "O5": -0.85, "O6": -0.96, "O7": -0.99, "O8": -0.84, "O9": -0.84, "O10": -0.84, "O11": -0.96, "O12": -1.02, "O13": -0.98, "O14": -0.92, "O15": -1.02, "O16": -1.01, "O17": -0.96, "O18": -0.85, "O19": -0.77, "O20": -1.06}, "mean_basin_volumes_Å3": {"Rb": 27.0, "Cr": 7.3, "U": 14.4, "O": 17.9}}, "ground_state": {"method": "r²SCAN", "program": "our DFT code", "energy_above_hull_meV_per_atom": 0, "magnetic_order": "none"}, "notes_on_the_results": {"notes": ["The basins leave out 3% of the cell, where the density is under 0.001 electrons per bohr³.", "The remaining notes are on the crystal's structure and ground state.", "The crystal's relaxation moved far from the starting structure.", "The ground state's band edges weren't searched for again with spin–orbit coupling, so its gap with that may be too wide."]}, "run_times": {"this_property": ["Our DFT code, r²SCAN single point with Bader charges (60 atoms, 45 k-points): 1.7 min on 16 vCPUs (AMD EPYC)."]}}